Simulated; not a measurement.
{"formula": "AgAlS2", "space_group": "P3m1", "property": "electronic permittivity and Born charges", "method": {"name": "HSE06 perturbation theory, with the ions held, on the structure from r²SCAN", "program": "dft", "known_error": "In our tests of HSE06 on 19 crystals without moments, the electronic permittivity was typically 2% from the measured one, and at worst 35% too low."}, "notes": ["The indices and the reflectance, at normal incidence, hold well below the gap and above the vibrations, and the polarisability is by Clausius and Mossotti's relation. A single permittivity is a mean over directions, and the single index and the reflectance follow from the mean electronic permittivity. The principal indices are listed lowest first, and the birefringence is their spread.", "Tensors have x along a and y in the plane of a and b, and a Born tensor is that of the atom at its site's listed position, with a row for each direction of the field. An element's sites are numbered in the structure's order.", "The structure's stability wasn't tested in HSE06.", "The remaining notes are on the crystal's structure and ground state.", "The measured crystal that matches it was made under high pressure, and may be only metastable at normal pressure.", "A real form can lie above another if it is made at high pressure or temperature. DFT can also misrank two forms, as r²SCAN puts rutile above anatase, and hcp Co above bcc.", "r²SCAN puts Cu's and Ag's filled d levels too high, so such a compound's gap is typically 0.6 to 1.1 eV too narrow, and can close."], "values": {"electronic_permittivity": 6.45, "refractive_index": 2.54, "principal_refractive_indices": [2.489, 2.489, 2.64], "birefringence": 0.151, "reflectance_below_the_gap": 0.189, "electronic_polarisability_Å3_per_formula_unit": 11.3, "electronic_permittivity_tensor": [[6.2, 0, 0], [0, 6.2, 0], [0, 0, 6.97]], "born_charges_e": [{"site": "Ag", "mean": 1.16, "tensor": [[1.04, 0, 0], [0, 1.04, 0], [0, 0, 1.4]]}, {"site": "Al", "mean": 3.22, "tensor": [[3.62, 0, 0], [0, 3.62, 0], [0, 0, 2.43]]}, {"site": "S1", "mean": -1.93, "tensor": [[-2.03, 0, 0], [0, -2.03, 0], [0, 0, -1.73]]}, {"site": "S2", "mean": -2.45, "tensor": [[-2.63, 0, 0], [0, -2.63, 0], [0, 0, -2.1]]}]}, "measured": ["Measured on AgAlS2 (chalcopyrite, I-42d): refractive index 2.3."], "structure": {"cell": {"a": 3.518, "c": 6.852}, "sites": [["Ag", "1a", 0, 0, 0], ["Al", "1b", "1/3", "2/3", 0.4651], ["S", "1a", 0, 0, 0.6461], ["S", "1c", "2/3", "1/3", 0.2613]], "relaxed_in": "r²SCAN", "starting_structure": "a measured one from the Crystallography Open Database"}, "ground_state": {"method": "r²SCAN", "program": "dft", "energy_above_hull_meV_per_atom": 74, "magnetic_order": "none"}, "notes_on_the_results": {"notes": ["The remaining notes are on the crystal's structure and ground state.", "The crystal lies 74 meV per atom above another structure of this formula, a measured one (COD 1509153) in space group I-42d."]}, "run_times": {"this_property": ["HSE06 single point (4 atoms, 75 k-points): 10 s on 16 vCPUs (AMD EPYC).", "HSE06 DFPT permittivity and Born charges with their ground state (4 atoms, 75 k-points, 864-point k-mesh for the field's response in a reduced basis, 32-point k-mesh for the exact exchange in that response): 1.9 min on 16 vCPUs (AMD EPYC).", "Together these used 34 vCPU-minutes."]}}